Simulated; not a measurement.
{"formula": "La6IrGe2", "space_group": "P-62m", "property": "plasma frequency and Fermi velocity", "method": {"name": "r²SCAN", "program": "The DFT code and BoltzTraP2 26.3.1", "known_error": "In our tests on 28 metals, its plasma frequencies missed the measured ones by 13% in the median and were mostly too high, most of all in the magnets Fe and FeSn, at 1.7 and 2.6 times the measured."}, "notes": ["BoltzTraP2 interpolated the bands from 450 irreducible k-points. The sums over the Fermi surface are at 300 K, without spin–orbit coupling. The plasma frequency is Drude's, unscreened. All electrons are taken to have one mean free path λ, which isn't calculated. Correlations that make electrons heavier are left out."], "values": {"plasma_frequency_eV": 2.4, "rms_fermi_velocity_1e5_m_per_s": 2.24, "resistivity_times_mean_free_path_1e-16_ohm_m2": 20.7, "lowest_plasma_frequency_eV": 2.37, "highest_plasma_frequency_eV": 2.42, "resistivity_times_mean_free_path_along_best_axis_1e-16_ohm_m2": 20.6, "resistivity_times_mean_free_path_along_worst_axis_1e-16_ohm_m2": 20.7}, "structure": {"cell": {"a": 8.146, "c": 4.506}, "sites": [["La", "3f", 0.4304, 0, 0], ["La", "3g", 0.7599, 0, 0.5], ["Ir", "1a", 0, 0, 0], ["Ge", "2d", "1/3", "2/3", 0.5]], "relaxed_in": "r²SCAN", "starting_structure": "a calculated one from the Open Quantum Materials Database"}, "ground_state": {"method": "r²SCAN", "program": "dft", "energy_above_hull_meV_per_atom": 66, "magnetic_order": "none"}, "notes_on_the_results": {"notes": ["The plasma frequency is 2.42 eV in the ab plane and 2.37 along c, with a root mean square of 2.40. On their own k-mesh, these sums have 1.27 states per eV and atom at the Fermi level.", "The resistivity times λ is 20.7 × 10⁻¹⁶ Ω m² in the ab plane and 20.6 along c, with a harmonic mean of 20.7."]}, "run_times": {"this_property": ["r²SCAN single point with band energies (9 atoms, 225 k-points, bands at 42 k-points): 36 s on 4 vCPUs (AMD EPYC).", "r²SCAN single point with band energies, 6 runs (9 atoms, 225 k-points): from 15 s (bands at 80 k-points) to 35 s (bands at 450 k-points) on 16 vCPUs (AMD EPYC), summing to 2.7 min.", "BoltzTraP2, band interpolation and Boltzmann transport, 4 runs (9 atoms, 8 bands): from 5 s (42 irreducible k-points) to 6 s (450 irreducible k-points) on 4 vCPUs (AMD EPYC), summing to 21 s.", "Together these used 47 vCPU-minutes."]}}